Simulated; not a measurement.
{"formula": "Ba6Bi3O", "space_group": "Cmc2_1", "property": "magnetic moments under pressure", "method": {"name": "r²SCAN+rVV10, from cells of slightly less and more volume with the shape and atoms relaxed, at 0 K", "program": "dft", "known_error": "In our tests of r²SCAN on three strongly magnetic metals, the net moment's fall with pressure was within 12% of the measured one in two of them, but three times too small in YFe₂, and in 29 crystals whose d ln m/d ln V was 1 or more, another meta-GGA found no magnetic order in half, and typically differed by a factor of two in the rest."}, "notes": ["The values leave out spin–orbit coupling.", "The remaining notes are on the crystal's structure and ground state.", "r²SCAN+rVV10 can give a metal moments that are too large, or that the real one lacks, and can choose the wrong order."], "caution": "The crystal's structure or ground state is in some doubt; see the notes after the results.", "values": {"log_moment_slope_with_log_volume": -0.3, "hydrostatic_bulk_modulus_GPa": 23.3}, "structure": {"cell": {"a": 13.512, "b": 16.732, "c": 8.026}, "sites": [["Ba", "4a", 0, 0.0478, 0], ["Ba", "4a", 0, 0.2126, 0.4359], ["Ba", "8b", 0.1459, 0.2569, 0.9859], ["Ba", "8b", 0.1534, 0.4836, 0.4377], ["Bi", "4a", 0, 0.3767, 0.7173], ["Bi", "8b", 0.1783, 0.105, 0.6691], ["O", "4a", 0, 0.1859, 0.1195]], "relaxed_in": "r²SCAN+rVV10", "starting_structure": "a calculated one from the Alexandria database"}, "ground_state": {"method": "r²SCAN+rVV10", "program": "dft", "energy_above_hull_meV_per_atom": 120, "magnetic_order": "ferromagnetic", "kind_of_order_is_decided_in_this_method": false}, "notes_on_the_results": {"notes": ["With 2% less and more volume (steps of 0.02 in ln V), and the shape and atoms relaxed, in the same magnetic order, the pressure changes by +0.48 and −0.45 GPa, which is a bulk modulus of 23.3 GPa. Each 1% of volume changes a by 0.39%, b by 0.35% and c by 0.26%.", "The integral of the spin density's size, which is 0.09 μB per atom, changes by +0.35% when squeezed and by −0.86% when stretched, so d ln m/d ln V is −0.30. The net moment changes by +0.003 and −0.008 μB per formula unit.", "The remaining notes are on the crystal's structure and ground state.", "The magnetic order is undecided, since no order with opposed spins was tried."]}, "run_times": {"this_property": ["r²SCAN+rVV10 relaxation in a fixed cell, 6 runs (20 atoms, 90 k-points, spin-polarised): from 90 s (1 step) to 4.2 min (4 steps) on 16 vCPUs (AMD EPYC), summing to 20 min."]}}